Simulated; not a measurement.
{"formula": "Rb2LaUSe4", "space_group": "P2/m", "property": "electric field gradients and quadrupole couplings", "method": {"name": "r²SCAN+rVV10", "program": "dft", "known_error": "In our tests on 74 crystals, none a known magnet or with a U, 83 quadrupole couplings lay typically 10% from the measured ones, but small ones can be far off, and in four salts with nearly degenerate d orbitals Fe's Mössbauer splittings were mostly 1.6 to 3 times too large."}, "notes": ["The gradients are for atoms at rest. Vzz is the tensor's principal value of largest size. A coupling is the size of eQVzz/h, for the isotope's tabulated quadrupole moment Q (Stone, IAEA, INDC(NDS)-0833, 2021). A site's number counts its element's sites in the structure's order.", "Spin–orbit coupling is left out, which can move the gradients at and beside U. In our tests it moved some heavy elements' by next to nothing, and Bi's in Bi₂Se₃ by over half.", "The gradients are those of the magnetic state, whose order, uneven filling of the orbitals or slight distortion can give a site a gradient or an asymmetry that the structure's symmetry forbids. Where it makes a site's atoms differ, the largest is given. An NQR line leaves out the hyperfine field of that order, which would split it.", "The remaining notes are on the crystal's structure and ground state.", "A partly filled 5f shell has several states in r²SCAN, and a calculation can end in one that is up to 0.1 eV per atom above the lowest, with another gap and another ranking of the magnetic orders.", "The ground state's moments on uranium are the spins alone, without the orbital moments that spin–orbit coupling brings. The real moments on uranium, and their order, may be quite different, or they may vanish.", "r²SCAN puts the filled 5f levels of uranium too high and the empty ones too low, so the real gap may be much wider than r²SCAN's.", "The ground state's two gaps alone don't show whether spin–orbit coupling has inverted the bands.", "With spin–orbit coupling a gap in r²SCAN+rVV10 is usually too narrow, unless the bands are inverted, so it needn't be nearer the real one than the gap without.", "r²SCAN+rVV10 can choose the wrong magnetic order, or give one to a crystal that really has none."], "values": {"sites": {"Rb1": {"Vzz_1e21_V_per_m2": -3.94, "asymmetry": 0.09, "isotope": "87Rb", "quadrupole_coupling_size_MHz": 12.7, "highest_NQR_line_MHz": 6.37}, "Rb2": {"Vzz_1e21_V_per_m2": -4.18, "asymmetry": 0.07, "isotope": "87Rb", "quadrupole_coupling_size_MHz": 13.5, "highest_NQR_line_MHz": 6.76}, "La": {"Vzz_1e21_V_per_m2": 4.45, "asymmetry": 0.22, "Vzz_axis": "at 55° to its shortest bond (to Se)", "isotope": "139La", "quadrupole_coupling_size_MHz": 22.2, "highest_NQR_line_MHz": 4.73}, "U": {"Vzz_1e21_V_per_m2": null}, "Se1": {"Vzz_1e21_V_per_m2": 0.9, "asymmetry": 0.62}, "Se2": {"Vzz_1e21_V_per_m2": -1.35, "asymmetry": 0.1}}}, "structure": {"cell": {"a": 7.608, "b": 4.389, "c": 8.283, "beta": 107.78}, "sites": [["Rb", "1a", 0, 0, 0], ["Rb", "1e", 0.5, 0.5, 0], ["La", "1f", 0, 0.5, 0.5], ["U", "1g", 0.5, 0, 0.5], ["Se", "2m", 0.2398, 0, 0.7042], ["Se", "2n", 0.2699, 0.5, 0.2972]], "relaxed_in": "r²SCAN+rVV10", "starting_structure": "a calculated one from the Alexandria database"}, "ground_state": {"method": "r²SCAN+rVV10", "program": "dft", "energy_above_hull_meV_per_atom": 1, "magnetic_order": "antiferromagnetic"}, "notes_on_the_results": {"notes": ["In 10²¹ V/m², Vzz comes out as +9.73 (asymmetry 0.46) at U. That isn't given as a value, since the f shell may be partly filled, and this calculation can't be relied on for which of its orbitals are filled."]}, "run_times": {"this_property": ["r²SCAN+rVV10 single point with electric field gradients (16 atoms, 80 k-points, spin-polarised): 15 min on 16 vCPUs (Intel Xeon)."]}}